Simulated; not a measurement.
{"formula": "U2Ru2Sn", "space_group": "P4/mbm", "property": "phonon-limited electrical resistivity", "method": {"name": "An attempt at harmonic phonons and their coupling to each spin's electrons by linear response in PBEsol, without spin–orbit coupling", "program": "dft", "known_error": "It leaves out magnons and disorder of the spins, and in our tests it gave 0.24 to 0.79 times the measured resistivities of seven magnets that are ordered at 300 K, and Fe's current a polarisation of 21%, against 77% measured in a film (arXiv:2412.20531), but no crystal in those tests has f electrons among its bands."}, "notes": ["It's in PBEsol since we don't run r²SCAN's linear response on magnets.", "The remaining notes are on the crystal's structure and ground state.", "A partly filled 5f shell has several states in r²SCAN, and a calculation can end in one that is up to 0.1 eV per atom above the lowest, with another gap and another ranking of the magnetic orders. In our tests, r²SCAN's volumes for metals with moments on uranium ran from 4% too small to 7% too large.", "DFT can miss strong correlation in the 5f bands of uranium, so the real states at the Fermi level may be quite different.", "r²SCAN can give a metal moments that are too large, or that the real one lacks, and can choose the wrong order."], "caution": "The crystal's structure or ground state is in some doubt; see the notes after the results.", "values": {"resistivity_300K_microohm_cm": null}, "structure": {"cell": {"a": 7.533, "c": 3.559}, "sites": [["U", "4g", 0.1644, 0.6644, 0], ["Ru", "4h", 0.3573, 0.8573, 0.5], ["Sn", "2b", 0, 0, 0.5]], "relaxed_in": "r²SCAN", "starting_structure": "a calculated one from the Materials Project"}, "ground_state": {"method": "r²SCAN", "program": "dft", "energy_above_hull_meV_per_atom": 14, "magnetic_order": "ferromagnetic"}, "notes_on_the_results": {"notes": ["No value is given. PBEsol loses its moments, so the response would be of another state than the ground state's. Either state may be the real one. PBEsol treats the f electrons of U as ordinary band electrons, which is wrong where they are nearly localised.", "The remaining notes are on the crystal's structure and ground state.", "The ground state's moments on uranium are the spins alone, without the orbital moments that spin–orbit coupling brings. The real moments on uranium, and their order, may be quite different, and in many such metals they vanish.", "Spin–orbit coupling takes the ground state's density of states at the Fermi level from 0.97 to 1.20 per eV per atom. So large a change may come from a sharp peak, and is then unreliable."]}, "run_times": {"this_property": ["PBEsol single point, 3 runs (10 atoms): from 26 s (63 k-points, spin-polarised) to 40 s (448 k-points, spin-polarised) on 4 vCPUs (Intel Xeon), summing to 1.8 min.", "PBEsol relaxation (10 atoms, 192 k-points, spin-polarised, 8 steps): 68 s on 16 vCPUs (AMD EPYC).", "Together these used 25 vCPU-minutes."]}}